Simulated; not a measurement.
{"step": "RhH(PF3)* → RhH* + PF3*", "face": "Rh(111)", "about": "Part of a network of reactions for the thermal atomic layer deposition of Rh on itself. The slab was cut from the crystal at rev-vdW-DF2's lattice (a = 3.811 Å), and is 6.6 Å thick, with its lowest 50% of atoms held. In rev-vdW-DF2's tests of this slab with Cl, CO and an adatom, a finer k-mesh than the energies' moved an energy of adsorption by up to 0.01 eV (0.6%), a wider cell (where the site was the same) by 0.04 eV (2.1%), and more held layers by 0.06 eV (3.0%), where the percentages are of those energies' mean size. The clean slab has no moment in rev-vdW-DF2, but r²SCAN+rVV10 has a magnetic state that is 3 meV an atom lower, which isn't used.", "method": "Plane-wave PAW DFT in our DFT code. rev-vdW-DF2 made the structures and vibrations, from starts that learned potentials proposed, and r²SCAN+rVV10, optB88-vdW and RPBE are single points on those structures. optB88-vdW is close kin to rev-vdW-DF2, so their agreement shows little, and RPBE has no dispersion, so it binds large fragments too weakly. A star marks what is adsorbed. Each fragment is alone in its cell on a clean face, where a film that grows is crowded and rough. Energies are electronic, with no zero-point energy unless they say so. The slab is Rh64, with its lowest 32 atoms held, in a cell of 1.01 nm² by 22.5 Å, with a dipole correction. Its k-mesh is 2×2 shifted for structures and 3×3 shifted for energies, which are extrapolated from a Gaussian smearing of 0.2 eV. Each energy had a search for lower electronic states. rev-vdW-DF2's also tested for a magnet, and the other methods have spin only where it found one. Wavenumbers are with the slab held still, so by the reduced mass the stretch of a bond to one of its atoms is too low, by up to about half where that atom is much the lighter. Reactants and products are each at their lowest found, and apart, from runs that aren't among those timed here. Atoms count as bonded within 1.22 times the sum of their covalent radii plus 0.1 Å, and hollows of different stacking aren't told apart.", "search": "The learned potential PET-MAD began 18 scans and 40 guesses with the bonds half made, and refined the lowest, which it also tried at 24 other places. Another learned potential climbed from 32 copies of the lowest tops. DFT tried 4 of the lowest paths, and a lower one may exist. Moves between sites and conformers are taken to be faster than the step. One calculator jumped between all these structures, which is the likely cause of any warning on its trajectory's energy.", "known_errors": ["Against 15 barriers of small molecules on Ru, Rh, Ir and NiAl, derived from measurements (three are those of functionals that match molecular beams, one of them RPBE), the mean absolute error was 0.41 eV (46% of the mean size) in rev-vdW-DF2, 0.50 (55%) in r²SCAN+rVV10, 0.35 (39%) in optB88-vdW and 0.16 (18%) in RPBE. On average rev-vdW-DF2 put the 7 from the gas 0.56 eV (77%) too low, the 5 splittings on the surface 0.29 eV (31%) too low and the 3 recombinations 0.28 eV (22%) too high. In rev-vdW-DF2, 29 differences between them of over 0.2 eV (0.87 on average) were 58% off, and 86% had the right sign. So rev-vdW-DF2 missed our pass mark (0.2 eV and 25%, with differences under 50% off and 85% right in sign). RPBE met it. Trends between faces are barely tested. No measured case had a halogen, a precursor or a large ligand, or was on Mo or a silicide.", "In all 26 whole reactions that were checked against tabulated enthalpies (of metal halides, carbonyls and RuO₄), all four methods put the way from the gaseous precursor to the film too far uphill, by a mean 1.6 to 1.9 eV a molecule (47% to 57% of the mean size). Their spread doesn't show this error, and how it's shared among the steps is unknown.", "A random 162 steps were searched again on PET-MAD alone, about three times as hard and from another seed. In rev-vdW-DF2 its top was over 0.1 eV lower (about 14% of a typical barrier) in 24, and that much higher in 11. Only 10 of the lower ones were converged saddles that lead to the products, and those were at most 0.5 eV lower.", "As a test of the program alone, VASP made r²SCAN+rVV10 single points on the same structures for 1099 steps of smaller fragments without spin. Its barriers differed from our DFT code's by a mean 0.004 eV (0.6% of their mean size), and by at most 0.03."], "outcome": "The top is a saddle that was converged on DFT's forces, with a negative curvature along its mode. DFT relaxations from its two sides gave the structures before and after it. Those could stop at 0.05 eV/Å, so either may be a shelf and no true minimum. The Rh–F distance is already 2.51 Å in the minimum before this saddle, which is past what counts as a bond. DFT also followed that first stretch, and its top lies 0.01 eV lower in rev-vdW-DF2, though that is no converged saddle.", "top_above_the_reactants_eV": {"rev-vdW-DF2": 0.18, "r²SCAN+rVV10": 0.23, "optB88-vdW": 0.2, "RPBE": 0.15, "range": "0.08 eV, 42% of their mean size (0.05 eV without RPBE)"}, "reaction_energy_eV": {"rev-vdW-DF2": 0.07, "r²SCAN+rVV10": 0.14, "optB88-vdW": 0.07, "RPBE": -0.06, "range": "0.20 eV, of values near zero (0.07 eV without RPBE)", "signs": "differ, but only by RPBE's"}, "rates": {"about": "By transition-state theory, at kT/h over the highest in free energy of the top and the two sides, with no tunnelling, diffusion or count of equivalent paths. Where two fragments meet, a constant is per site, and is to be multiplied by both coverages. The adsorbate's atoms vibrate harmonically on a rigid slab, with imaginary modes and those under 50 cm⁻¹ raised to that, which understates the entropy of what is loosely bound.", "°C": [200, 300, 400], "forward": {"rev-vdW-DF2_zero_point_change_to_the_top_eV": -0.06, "rev-vdW-DF2_prefactor_over_the_top_at_300_°C_per_s": "8.9e+12", "log10_rate_constant_per_s": {"rev-vdW-DF2": [11.6, 11.8, 12.0], "r²SCAN+rVV10": [11.0, 11.4, 11.7], "optB88-vdW": [11.4, 11.7, 11.9], "RPBE": [11.9, 12.1, 12.3], "range": [0.9, 0.7, 0.6], "range_without_RPBE": [0.6, 0.4, 0.3]}}, "backward": {"rev-vdW-DF2_zero_point_change_to_the_top_eV": -0.05, "rev-vdW-DF2_prefactor_over_the_top_at_300_°C_per_s": "4.6e+12", "log10_rate_constant_per_s": {"rev-vdW-DF2": [12.0, 12.1, 12.2], "r²SCAN+rVV10": [12.2, 12.3, 12.4], "optB88-vdW": [11.8, 12.0, 12.1], "RPBE": [10.9, 11.3, 11.5], "range": [1.3, 1.0, 0.9], "range_without_RPBE": [0.4, 0.3, 0.3]}}}, "in_rev-vdW-DF2": {"apart": {"RhH(PF3)*": "Rh to 3 Rh; P to 1 Rh; H to 1 Rh", "RhH*": "Rh to 3 Rh; H to 1 Rh", "PF3*": "P to 1 Rh"}, "along_the_path": {"before": {"eV_against_the_top_on_the_structures_mesh": -0.01, "parting_Rh1–F5_Å": 2.51, "bonded": "Rh to 3 Rh; P to 1 Rh; H to 1 Rh"}, "top": {"eV_against_the_top_on_the_structures_mesh": 0.0, "parting_Rh1–F5_Å": 2.64, "bonded": "Rh to 3 Rh; P to 1 Rh; H to 1 Rh"}, "after": {"eV_against_the_top_on_the_structures_mesh": -0.05, "parting_Rh1–F5_Å": 2.86, "bonded": "Rh to 3 Rh; P to 1 Rh; H to 1 Rh"}}, "at_the_top": {"bonds_to_the_slab_Å": {"Rh1–Rh(s)": [2.49, 2.5, 2.64], "P3–Rh(s)": [2.13], "H6–Rh(s)": [1.86]}, "own_bonds_Å": {"F2–P3": 1.58, "P3–F4": 1.58, "P3–F5": 1.61, "Rh1–H6": 1.72}, "bader_charge_e": 0.03, "bader_charges_e": {"Rh1": 0.12, "F2": -0.8, "P3": 2.41, "F4": -0.8, "F5": -0.8, "H6": -0.1}, "work_function_eV": {"clean": 5.43, "with_it": 5.14}, "d_band_centre_of_the_bonded_atoms_when_clean_eV": -1.77, "largest_move_of_a_slab_atom_Å": 0.21, "wavenumbers_cm-1": "95i 28 40 54 75 139 175 184 190 212 342 348 493 721 796 811 816 1146", "structure_Å": "Rh1 0.00 0.00 2.01; F2 4.21 -2.01 3.09; P3 2.83 -1.92 2.33; F4 2.12 -3.13 3.06; F5 2.20 -0.77 3.25; H6 -1.07 -1.22 1.44; Rh(s) 0.05 -1.76 0.05; Rh(s) -1.35 0.62 0.02; Rh(s) 1.40 0.60 0.02; Rh(s) 2.76 -1.76 0.20"}}, "notes_on_the_results": {"doubts": ["RhH(PF3)* has a ligand that touches its Rh only by another atom than the usual P, which is 3.36 Å away."]}, "run_times": ["a search for a fragment's poses with the learned potential PET-MAD (70 atoms): 578 s on 16 vCPUs (AMD EPYC).", "a search for a step's saddles with the learned potential PET-MAD (70 atoms): 1,365 s on 16 vCPUs (AMD EPYC).", "rev-vdW-DF2 search for a saddle and its ends in our DFT code, with the learned potential PET-MAD choosing the steps, 3 runs (70 atoms): 472 to 1,057 s each on 16 vCPUs (AMD EPYC).", "rev-vdW-DF2 relaxation of a slab in our DFT code (64 atoms): 27 s on 16 vCPUs (AMD EPYC).", "rev-vdW-DF2 single point on a slab in our DFT code, with a search for lower electronic states, 3 runs (64 to 70 atoms): 21 to 392 s each on 16 vCPUs (AMD EPYC).", "r²SCAN+rVV10 single point on a slab in our DFT code, with a search for lower electronic states, 2 runs (64 to 70 atoms): 103 to 181 s each on 16 vCPUs (AMD EPYC).", "optB88-vdW single point on a slab in our DFT code, with a search for lower electronic states, 2 runs (64 to 70 atoms): 43 to 53 s each on 16 vCPUs (AMD EPYC).", "RPBE single point on a slab in our DFT code, with a search for lower electronic states, 2 runs (64 to 70 atoms): 26 to 60 s each on 16 vCPUs (AMD EPYC).", "searches for saddles and their ends with a learned potential, and not DFT (70 atoms): 28 s on one shared H100.", "rev-vdW-DF2 force constants of an adsorbate by finite differences in our DFT code (70 atoms): 616 s on 16 vCPUs (AMD EPYC)."]}